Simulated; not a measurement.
{"formula": "Mn3Si", "space_group": "Fm-3m", "property": "relaxed structure and ground state", "method": {"name": "PBEsol", "program": "dft", "in_general": "The crystal is relaxed with density functional theory in a plane-wave PAW code, using PBEsol, a GGA functional, with spin. DFT starts from a learned potential's guess (PET-MAD or PET-OMat) where that lies near the starting structure, and from the starting structure too where the guess goes far. A few collinear magnetic orders are tried wherever a moment survives, and the relaxation keeps the starting symmetry unless such an order lowers it. All this is at 0 K, for perfectly ordered crystals, without zero-point energy, spin–orbit coupling, a Hubbard U or long-range dispersion forces."}, "values": {"volume_Å3_per_atom": 10.68, "density_g_per_cm3": 7.5, "formation_energy_eV_per_atom": -0.33, "band_gap_eV": 0.0, "magnetic_order": "antiferromagnetic", "net_spin_moment_μB_per_formula_unit": 0.0, "largest_atomic_spin_moment_μB": 1.94}, "structure": {"cell": {"a": 5.549}, "sites": [["Mn", "4a", 0, 0, 0], ["Mn", "8c", 0.25, 0.25, 0.25], ["Si", "4b", 0.5, 0.5, 0.5]], "relaxed_in": "PBEsol", "starting_structure": "a measured one from the Crystallography Open Database", "before_relaxation": {"space_group": "Fm-3m", "cell": {"a": 5.722}, "sites": [["Mn", "4a", 0, 0, 0], ["Mn", "8c", 0.25, 0.25, 0.25], ["Si", "4b", 0.5, 0.5, 0.5]]}}, "measured": ["Measured at an unlisted temperature: a = 5.722 Å (Acta Chemica Scandinavica, 1960; COD 9015794). The relaxed volume is 8.8% smaller."], "notes_on_the_results": {"notes": ["Relaxed Mn₃Si: space group Fm-3m, 4 atoms in the primitive cell, 10.68 Å³ per atom, 7.50 g/cm³", "Neighbours: Mn1 has 8 Mn at 2.40 Å and 6 Si at 2.77 Å. Mn2 has 4 Si at 2.40 Å and 10 Mn (4 at 2.40 and 6 at 2.77 Å). Si has 14 Mn (8 at 2.40 and 6 at 2.77 Å). The shortest Si–Si distance is 3.92 Å.", "Formation energy: −0.330 eV per atom, from α-Mn (space group I-43m, taken as ferrimagnetic, unlike the real metal) and Si (space group Fd-3m).", "Magnetism: antiferromagnetic, with no net moment. Spins are opposed in half of the Mn1–Mn1 pairs at 3.92 Å and in all at 5.55 Å. The spins form alternating (111) layers, 3.2 Å apart. The moments within atomic spheres, whose radii are about 0.4 of each atom's shortest bond and so grow with it, are Mn1 ±1.94, Mn2 ±0.21 μB.", "This is the lowest state found from 13 collinear starts. On the structure relaxed from parallel spins, rougher runs with fewer k-points give the states these energies in meV per magnetic atom, by the share of Mn1–Mn1 pairs that are opposed: this order (half at 3.93 Å), −27; 2/3 at 3.93 Å, −3.4; parallel on Mn1 with Mn2 opposed, 0; no moments, +319. With each relaxed and with the full k-points, this state lies 30 meV per magnetic atom below the state whose large Mn spins are parallel. The atoms that count as magnetic here are 1/3 of the Mn.", "Band gap (PBEsol): none, so it is a metal. The density of states at the Fermi level, averaged over about 0.1 eV, is 1.12 per eV per atom."]}, "run_times": {"this_calculation": ["PBEsol single point, 6 runs (spin-polarised): from 4 s (4 atoms, 9×9×9 k-mesh, light settings) to 49 s (4 atoms, 864 k-points, light settings) on 4 vCPUs, summing to 84 s.", "PBEsol relaxation, 2 runs (4 atoms, spin-polarised): 5 s (1,024 k-points, 4 steps) and 11 s (17×17×17 k-mesh, 5 steps) on 4 vCPUs (AMD EPYC).", "PBEsol relaxation, 2 runs (spin-polarised, 5 steps): 4 s (8 atoms, 500 k-points) and 5 s (4 atoms, 18×18×18 k-mesh) on 16 vCPUs (AMD EPYC).", "PBEsol single point, 11 runs (light settings): from 3 s (4 atoms, 9×9×9 k-mesh) to 40 s (8 atoms, 432 k-points, spin-polarised) on 4 vCPUs, summing to 96 s.", "PBEsol single point (8 atoms, 2,916 k-points, spin-polarised): 8 s on 16 vCPUs (AMD EPYC).", "PBEsol single point with band energies (8 atoms, 2,916 k-points, bands at 266 k-points, spin-polarised): 15 s on 16 vCPUs (AMD EPYC).", "Together these used 22 vCPU-minutes."]}}